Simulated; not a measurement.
{"formula": "Zr8Ti", "space_group": "I4/mmm", "property": "relaxed structure and formation energy", "method": {"name": "r²SCAN", "program": "dft", "known_error": "On alloys and other crystals with few anions or none in our tests, it missed measured formation enthalpies by 0.05 eV per atom and volumes by 1.5% on average. Its competing phases and elements may have used any of our builds. Put on one zero, their energies agreed within 0.13 meV per atom in nine of ten, but about one magnetic run in fifty ended in another state."}, "notes": ["A learned potential took the relaxation's first steps, and DFT finished it. No distortion of lower symmetry was looked for, except any that an order of spins or orbitals brings, so the crystal may be unstable against one.", "The hull is built from a list of measured and predicted phases of these elements, in the same method. Most of those were relaxed by a learned potential and then loosely by DFT, which in a few left the potential's cell as it was.", "In our tests the cohesive energies of 22 transition metals missed by 0.4 eV per atom on average, and a compound carries its elements' errors in proportion.", "The states at the Fermi level are averaged over about 0.1 eV.", "A label such as Zr1 counts that element's sites, in the structure's order.", "The formation energy is relative to ω-Zr (lower in r²SCAN than its usual form) and ω-Ti (lower in r²SCAN than its usual form).", "Our list of phases has no other structure of this formula, so none was compared."], "values": {"formation_energy_eV_per_atom": 0.085, "energy_above_hull_meV_per_atom": 85, "cohesive_energy_eV_per_atom": 5.49, "band_gap_eV": 0.0, "states_at_fermi_level_per_eV_per_atom": 1.47, "unenhanced_sommerfeld_coefficient_mJ_per_K2_per_mol_of_atoms": 3.46, "density_g_per_cm3": 6.34, "volume_Å3_per_atom": 22.64, "magnetic_order": "none", "dimensions_of_bonding": 3, "is_polar": false, "nearest_neighbours_Å": {"Zr–Zr": 3.1, "Zr–Ti": 3.13}, "neighbours": {"Zr1": "10 Zr at 3.10 to 3.26 Å and 2 Ti at 3.13 Å [cuboctahedron]", "Zr2": "1 Ti at 3.16 Å and 11 Zr at 3.16 to 3.23 Å [cuboctahedron]", "Ti": "12 Zr (8 at 3.13 and 4 at 3.16 Å) [cuboctahedron]"}, "lowest_mixture_of_other_formulas": [{"formula": "Zr", "share_of_atoms": 0.889}, {"formula": "Ti", "share_of_atoms": 0.111}], "energy_above_that_mixture_meV_per_atom": 85}, "structure": {"cell": {"a": 9.546, "c": 4.472}, "sites": [["Zr", "8h", 0.3376, 0.3376, 0], ["Zr", "8i", 0.3308, 0, 0], ["Ti", "2a", 0, 0, 0]], "relaxed_in": "r²SCAN", "before_relaxation": {"source": "a calculated one from the Alexandria database", "space_group": "I4/mmm", "cell": {"a": 9.522, "c": 4.483}, "sites": [["Zr", "8h", 0.3373, 0.3373, 0], ["Zr", "8i", 0.3305, 0, 0], ["Ti", "2a", 0, 0, 0]]}}, "notes_on_the_results": {"notes": ["The relaxed crystal is itself among the listed phases, one from Alexandria.", "No lower state came from starting with parallel or opposed spins. The first, coarse run had moments, which died in the relaxation."]}, "run_times": {"relaxation_and_ground_state": ["The learned potential PET-MAD, first guess at the structure, which DFT may not use (9 atoms): 12 s on 4 vCPUs (AMD EPYC).", "r²SCAN single point, 12 runs: from 6 s (9 atoms, 160 k-points, light settings) to 31 s (18 atoms, 80 k-points, spin-polarised, light settings) on 4 vCPUs (AMD EPYC), summing to 3.2 min.", "r²SCAN single point, 4 runs (spin-polarised, light settings): from 11 s (9 atoms, 160 k-points) to 38 s (18 atoms, 96 k-points) on 16 vCPUs (AMD EPYC), summing to 83 s.", "r²SCAN relaxation, 3 runs (9 atoms): from 14 s (648 k-points, 5 steps) to 23 s (180 k-points, spin-polarised, 7 steps) on 16 vCPUs (AMD EPYC), summing to 60 s.", "r²SCAN single point with band energies (9 atoms, 192 k-points, bands at 129 k-points): 12 s on 16 vCPUs (AMD EPYC).", "Together these used 55 vCPU-minutes."]}}